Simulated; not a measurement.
{"material": "amorphous SiO₂/largely crystalline HfO₂ with an oxide layer of 50% La and 50% Pm", "family": "dipole layers between amorphous silica and largely crystalline hafnia", "design": {"dopant": "La", "codopant": "Pm", "share": 50}, "added_cations_1e14_per_cm2": {"La": 3.63, "Pm": 3.63}, "method": "Learned potentials made this structure. NEP89 quenched the two films, and PET-MAD relaxed them, and then, with every mass set to 25 u, melted the middle of the stack at 5000 K, held it at 3200 K for 4.5 ps, cooled it to 1400 K in 9 ps and then to 100 K, and relaxed it. r²SCAN in our DFT code at 500 eV (PAW, Γ point, dipole correction) then relaxed it for up to 12 steps, towards 0.12 eV/Å. Atoms tagged 0 stayed where the potentials put them, and those tagged 2 moved as one body. The undoped stacks' and crystalline oxides' values were calculated beforehand in our DFT code, with the same PAW files. A threshold shift is the vacuum step of a blank, which is the same stack with a layer of HfO₂, less this stack's. The learned potential is poor for open 4f shells, so it melted La in place of Pm, and only the DFT relaxation tells the two apart. There Pm is trivalent, with its 4f electrons held in the core, so their levels are left out of the gap.", "check_against_measurements": "This method missed its check: for six elements, differences between mean shifts were 0.32 V off, where 0.25 was allowed and predicting no change gives 0.44. That supports a large change's direction, and not its size. The other quantities are unchecked. No measured shift was compared for Pm.", "limits": "There is no silicon channel, gate metal or fixed charge, and the layer was put at the interface by hand. The potentials have no explicit long-range electrostatics. PET-MAD's energies favour large dipoles more than r²SCAN's do, so it probably exaggerates differences between layers. The slab's free faces can set its gap. The melt's height is fixed by an assumed volume for each oxide, which the added thickness mostly repeats.", "note": "This is one small glass. Its step scatters from glass to glass by 0.6 to 1.2 V, depending on the layer, so only the mean of many is a prediction. A state's shares are as our DFT code divides it among the atoms, and another division would give other shares.", "caution": "Some of these results are doubtful; see the notes after them.", "zero_of_the_shifts": "The blank only adds HfO₂ to HfO₂, which should shift nothing, yet its vacuum step lies 0.26 ± 0.05 V from that of the stack with no layer, for an unknown cause. So the zero of these shifts is unsure by about that much, and those from the blank were mostly more negative than the measured ones.", "threshold_shift_of_all_cells_V": {"mean": -0.675, "standard_error": 0.064, "cells": 128, "mean_from_the_stack_with_no_layer": -0.411}, "r2SCAN": {"vacuum_step_hafnia_less_silica_eV": -1.243, "slab_gap_eV": 4.005, "highest_filled_state_shares": {"O": 0.94, "Si": 0.0, "Hf": 0.05, "Pm": 0.01, "La": 0.0}, "lowest_empty_state_shares": {"O": 0.39, "Si": 0.0, "Hf": 0.6, "Pm": 0.0, "La": 0.0}, "threshold_shift_V": -0.38, "largest_force_left_eV_per_angstrom": 0.065, "dopants": {"La": {"effective_coordination_number": 5.17, "oxygen_bond_angstrom": 2.417, "share_of_its_oxygens_on_Si": 0.56, "share_of_its_oxygens_on_Hf": 0.56}, "Pm": {"effective_coordination_number": 6.15, "oxygen_bond_angstrom": 2.362, "share_of_its_oxygens_on_Si": 0.38, "share_of_its_oxygens_on_Hf": 0.81}}, "Si_O_Si_bridges": 40, "oxygens_on_one_Si": 16, "O_O_bonds": 0}, "structure_from_the_learned_potentials": {"cell_angstrom": [10.5, 10.5, 29.0], "elements": "O Si O Si O O O Si Si Si Si O O O O O O O Si O O O O O O O O Si Si O O O Si Si Si Si O O O O O Si O Si Si O O Si O O O Si Si Si O O Si O O O O O O O O O O Si Si O O Si O O O O Hf O Hf O Hf O O O O O O O Hf O O O O Hf O Hf Hf Hf Hf Hf O O O O O O O O Hf Hf O O O O O O O O Hf Hf O O Hf O Hf O O Hf O Hf O Hf O O Hf O Hf O Hf Hf O Hf O O Pm Pm La O La O Pm O O O O O Pm La O O O O La O", "tags": "11100011011101111000110011011101001011001111000111100000000100000100000112211211111112122112122122112222121111211122211212222222211211212212112211111111111111111111", "positions_angstrom": [[4.52, 6.782, 16.64], [9.213, 10.136, 12.987], [6.047, 2.617, 9.185], [8.991, 2.382, 6.142], [5.299, 9.043, 7.041], [9.316, 6.219, 5.056], [3.612, 2.277, 10.218], [2.681, 2.213, 15.118], [4.609, 7.704, 7.624], [9.284, 1.96, 11.045], [5.259, 2.498, 10.598], [10.365, 2.814, 10.183], [9.418, 9.768, 7.403], [1.181, 2.104, 15.739], [7.201, 5.323, 9.635], [8.853, 2.929, 12.296], [4.187, 5.238, 9.427], [3.86, 3.095, 7.929], [1.38, 1.75, 6.501], [6.755, 5.609, 5.048], [10.036, 8.767, 12.745], [4.5, 7.759, 9.247], [10.026, 8.776, 5.055], [5.055, 3.831, 5.789], [5.702, 3.886, 11.368], [8.174, 1.5, 10.009], [8.08, 2.36, 7.496], [4.267, 6.587, 10.365], [5.23, 6.895, 15.151], [7.899, 5.319, 12.166], [10.437, 7.407, 7.254], [9.888, 0.281, 14.349], [5.292, 5.45, 5.722], [2.692, 6.386, 6.073], [2.8, 1.105, 9.248], [8.342, 5.941, 8.682], [5.582, 6.449, 11.324], [9.775, 5.399, 9.335], [0.071, 2.704, 6.414], [8.96, 0.892, 5.437], [9.623, 4.56, 14.2], [0.289, 4.388, 10.085], [4.433, 5.695, 14.417], [9.233, 4.499, 12.648], [9.948, 10.167, 5.905], [8.339, 5.241, 7.241], [8.464, 3.611, 5.223], [7.278, 1.697, 8.704], [10.325, 8.662, 9.611], [0.114, 4.87, 11.71], [9.701, 0.582, 11.748], [4.161, 2.634, 6.407], [5.199, 0.071, 7.556], [8.218, 5.172, 5.622], [0.951, 0.298, 5.903], [2.693, 2.35, 5.735], [10.4, 7.28, 5.623], [2.547, 5.174, 7.166], [3.906, 0.121, 8.534], [2.149, 0.244, 10.44], [8.208, 7.57, 8.522], [5.4, 6.366, 7.089], [3.919, 6.022, 5.039], [6.625, 0.3, 8.264], [1.715, 1.569, 8.064], [3.492, 0.805, 14.908], [4.995, 1.237, 6.43], [9.597, 8.398, 8.253], [3.162, 4.442, 8.494], [3.12, 7.67, 6.967], [1.366, 6.71, 5.221], [6.621, 5.212, 11.145], [5.785, 8.167, 18.463], [1.866, 9.695, 23.957], [1.868, 6.197, 23.961], [2.896, 2.829, 20.012], [3.916, 4.614, 19.855], [1.865, 2.695, 23.958], [6.714, 9.924, 18.691], [0.176, 6.101, 20.374], [4.09, 1.19, 19.86], [3.026, 6.333, 20.189], [5.112, 4.302, 18.055], [5.544, 6.125, 20.21], [5.443, 2.676, 20.243], [4.272, 4.448, 21.948], [8.388, 9.367, 19.627], [9.521, 4.453, 21.947], [3.017, 7.946, 23.533], [5.283, 9.838, 20.304], [0.4, 9.687, 20.226], [9.525, 7.945, 21.948], [2.085, 9.6, 13.158], [3.014, 0.946, 23.53], [6.792, 0.948, 22.144], [0.748, 9.036, 14.523], [0.431, 9.695, 22.428], [5.682, 6.197, 22.432], [4.268, 7.81, 19.876], [9.787, 7.823, 19.785], [9.518, 0.952, 21.945], [1.546, 4.448, 22.143], [9.558, 9.699, 23.896], [9.556, 2.7, 23.898], [6.857, 6.735, 15.44], [9.559, 6.197, 23.903], [2.658, 2.895, 13.625], [0.315, 7.916, 18.092], [7.505, 8.708, 15.087], [1.342, 9.653, 18.18], [6.796, 4.449, 22.142], [1.877, 5.012, 15.608], [10.428, 0.716, 18.047], [9.37, 8.197, 15.478], [4.268, 0.947, 21.948], [7.119, 6.197, 23.961], [4.309, 9.698, 23.905], [10.353, 2.678, 20.141], [6.532, 2.723, 18.275], [8.263, 0.948, 23.529], [3.096, 8.723, 18.568], [4.309, 6.195, 23.901], [8.268, 7.946, 23.532], [1.551, 7.947, 22.142], [3.014, 4.445, 23.532], [7.115, 2.699, 23.959], [6.799, 7.946, 22.144], [5.678, 2.698, 22.431], [7.117, 9.696, 23.958], [9.502, 0.781, 19.804], [7.736, 1.266, 19.086], [5.679, 9.696, 22.432], [2.678, 0.718, 18.458], [6.954, 9.769, 16.641], [0.429, 2.698, 22.428], [2.579, 4.821, 18.219], [8.266, 4.448, 23.531], [1.543, 0.946, 22.141], [3.591, 4.917, 16.565], [0.431, 6.198, 22.432], [8.678, 6.461, 18.88], [9.476, 4.57, 19.647], [4.274, 7.953, 21.95], [4.305, 2.697, 23.9], [1.331, 8.633, 11.149], [6.672, 6.098, 17.996], [2.314, 5.353, 13.323], [5.497, 1.291, 11.601], [0.006, 6.203, 16.286], [7.485, 2.825, 16.564], [1.464, 2.737, 18.108], [1.184, 7.119, 14.314], [10.106, 4.256, 17.746], [5.236, 8.458, 14.693], [7.622, 4.094, 19.234], [2.963, 6.777, 11.276], [4.162, 9.748, 16.48], [3.447, 0.852, 12.508], [3.588, 2.944, 16.255], [7.684, 9.81, 13.399], [1.79, 4.373, 9.476], [5.314, 0.94, 18.164], [9.371, 2.394, 15.47], [1.767, 9.449, 16.23]]}, "structure_after_r2SCAN": {"cell_angstrom": [10.5, 10.5, 29.0], "elements": "O Si O Si O O O Si Si Si Si O O O O O O O Si O O O O O O O O Si Si O O O Si Si Si Si O O O O O Si O Si Si O O Si O O O Si Si Si O O Si O O O O O O O O O O Si Si O O Si O O O O Hf O Hf O Hf O O O O O O O Hf O O O O Hf O Hf Hf Hf Hf Hf O O O O O O O O Hf Hf O O O O O O O O Hf Hf O O Hf O Hf O O Hf O Hf O Hf O O Hf O Hf O Hf Hf O Hf O O Pm Pm La O La O Pm O O O O O Pm La O O O O La O", "tags": "11100011011101111000110011011101001011001111000111100000000100000100000112211211111112122112122122112222121111211122211212222222211211212212112211111111111111111111", "positions_angstrom": [[4.862, 6.627, 16.72], [9.449, 10.066, 12.908], [6.068, 2.649, 9.14], [8.991, 2.382, 6.142], [5.299, 9.043, 7.041], [9.316, 6.219, 5.056], [3.642, 2.266, 10.211], [2.974, 2.146, 15.034], [4.609, 7.704, 7.624], [9.342, 1.931, 11.008], [5.299, 2.5, 10.556], [10.387, 2.805, 10.122], [9.418, 9.768, 7.403], [1.506, 2.006, 15.703], [7.211, 5.322, 9.641], [8.957, 2.886, 12.287], [4.208, 5.233, 9.41], [3.86, 3.095, 7.929], [1.38, 1.75, 6.501], [6.755, 5.609, 5.048], [10.282, 8.709, 12.622], [4.541, 7.765, 9.244], [10.026, 8.776, 5.055], [5.055, 3.831, 5.789], [5.726, 3.87, 11.361], [8.183, 1.505, 10.01], [8.08, 2.36, 7.496], [4.304, 6.58, 10.34], [5.511, 6.817, 15.215], [7.945, 5.27, 12.169], [10.437, 7.407, 7.254], [10.2, 0.204, 14.23], [5.292, 5.45, 5.722], [2.692, 6.386, 6.073], [2.808, 1.11, 9.24], [8.342, 5.941, 8.682], [5.596, 6.425, 11.331], [9.783, 5.391, 9.311], [0.071, 2.704, 6.414], [8.96, 0.892, 5.437], [9.752, 4.533, 14.164], [0.298, 4.381, 10.058], [4.673, 5.678, 14.424], [9.308, 4.466, 12.627], [9.948, 10.167, 5.905], [8.339, 5.241, 7.241], [8.464, 3.611, 5.223], [7.288, 1.692, 8.706], [10.357, 8.634, 9.594], [0.158, 4.848, 11.675], [9.814, 0.548, 11.66], [4.161, 2.634, 6.407], [5.199, 0.071, 7.556], [8.218, 5.172, 5.622], [0.951, 0.298, 5.903], [2.693, 2.35, 5.735], [10.4, 7.28, 5.623], [2.547, 5.174, 7.166], [3.906, 0.121, 8.534], [2.165, 0.221, 10.413], [8.208, 7.57, 8.522], [5.4, 6.366, 7.089], [3.919, 6.022, 5.039], [6.625, 0.3, 8.264], [1.715, 1.569, 8.064], [3.782, 0.739, 14.798], [4.995, 1.237, 6.43], [9.597, 8.398, 8.253], [3.162, 4.442, 8.494], [3.12, 7.67, 6.967], [1.366, 6.71, 5.221], [6.654, 5.194, 11.157], [6.294, 8.017, 18.377], [2.229, 9.562, 23.767], [2.23, 6.064, 23.771], [3.243, 2.684, 19.86], [4.237, 4.492, 19.688], [2.227, 2.561, 23.767], [7.089, 9.826, 18.554], [0.481, 5.962, 20.178], [4.427, 1.068, 19.681], [3.403, 6.255, 19.965], [5.436, 4.18, 17.914], [5.905, 5.982, 20.04], [5.792, 2.534, 20.077], [4.634, 4.314, 21.757], [8.79, 9.257, 19.434], [9.883, 4.32, 21.756], [3.379, 7.813, 23.342], [5.655, 9.729, 20.129], [0.787, 9.546, 20.038], [9.887, 7.812, 21.758], [2.334, 9.442, 13.025], [3.376, 0.812, 23.34], [7.154, 0.815, 21.954], [1.028, 8.936, 14.429], [0.793, 9.562, 22.238], [6.044, 6.064, 22.242], [4.676, 7.704, 19.673], [10.149, 7.682, 19.544], [9.88, 0.818, 21.755], [1.909, 4.314, 21.953], [9.92, 9.566, 23.706], [9.918, 2.566, 23.707], [7.144, 6.632, 15.467], [9.922, 6.064, 23.713], [2.888, 2.83, 13.548], [0.761, 7.793, 17.922], [7.774, 8.613, 15.034], [1.734, 9.554, 17.997], [7.158, 4.315, 21.951], [2.14, 4.934, 15.51], [10.815, 0.603, 17.884], [9.648, 8.157, 15.397], [4.63, 0.813, 21.757], [7.481, 6.063, 23.77], [4.671, 9.565, 23.715], [10.749, 2.554, 19.948], [6.866, 2.613, 18.142], [8.625, 0.814, 23.339], [3.555, 8.721, 18.39], [4.671, 6.061, 23.71], [8.63, 7.813, 23.341], [1.914, 7.813, 21.951], [3.376, 4.311, 23.341], [7.477, 2.566, 23.768], [7.161, 7.812, 21.953], [6.04, 2.565, 22.241], [7.48, 9.562, 23.768], [9.878, 0.647, 19.619], [8.105, 1.172, 18.942], [6.042, 9.563, 22.242], [3.052, 0.644, 18.214], [7.261, 9.759, 16.52], [0.791, 2.564, 22.238], [2.843, 4.652, 18.118], [8.628, 4.314, 23.341], [1.905, 0.813, 21.95], [3.853, 4.824, 16.471], [0.793, 6.065, 22.241], [9.13, 6.326, 18.461], [9.838, 4.414, 19.419], [4.636, 7.819, 21.76], [4.667, 2.563, 23.71], [1.443, 8.635, 11.043], [6.983, 5.932, 17.927], [2.536, 5.299, 13.264], [5.606, 1.253, 11.481], [0.202, 6.088, 16.191], [7.776, 2.756, 16.435], [1.813, 2.594, 17.993], [1.359, 7.008, 14.212], [10.436, 3.988, 17.542], [5.494, 8.38, 14.77], [7.957, 4.026, 19.084], [2.972, 6.812, 11.202], [4.508, 9.82, 16.394], [3.606, 0.749, 12.426], [3.904, 2.867, 16.149], [7.94, 9.709, 13.358], [1.807, 4.374, 9.47], [5.658, 0.83, 17.995], [9.691, 2.331, 15.388], [2.16, 9.346, 16.057]]}, "notes_on_the_results": {"known_limit": "Where our DFT code holds a lanthanide's 4f shell in the core, it uses pslibrary's PAW files with an added f projector. That projector was set by agreement with VASP, so a repeat in VASP isn't wholly independent. "}, "run_times": ["melt and quench of 2 cells with the learned potential PET-MAD, 64 runs (164 atoms): 2,078 to 4,706 s each on 4 vCPUs (AMD EPYC, Intel Xeon).", "r²SCAN relaxation in our DFT code, 128 runs (164 atoms): 149 to 1,070 s each on 16 vCPUs (AMD EPYC, Intel Xeon).", "HSE06 single point in our DFT code, 4 runs (164 atoms): 526 to 915 s each on 16 vCPUs (AMD EPYC, Intel Xeon)."]}